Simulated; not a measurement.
{"formula": "K3Au3Sb2", "space_group": "R-3m", "property": "point defect", "of": {"defect": "interstitial K"}, "method": {"name": "HSE06 supercell at one k-point, with the atoms held where r²SCAN+rVV10 left them after a search in PBEsol, and corrected for its size", "program": "VASP 6.6.1, with our DFT code for the band gap and the permittivities, and pydefect 0.10.1 for the correction"}, "notes": ["Charges from +1 to −1 were calculated, in a supercell of 48 atoms whose images lie 11.8 Å apart. There, at one mean-value k-point, away from Γ, VASP relaxed seven defect structures with PBEsol, and then, with r²SCAN+rVV10, the best at each charge that the defect held. A relaxation stops, often at its first step in the second functional, once it is predicted to gain under 4 meV more in the first or 8 meV in the second, and that gain is counted. One that runs out of steps may have up to 50 meV left. The size correction (after Kumagai and Oba) uses a static permittivity of 14.5 to 17.2 by axis.", "Only its likeliest places were calculated, so a lower one may have been missed. Only the nearest neighbours are listed, so longer bonds may be left out.", "A shallow level's depth isn't the hybrid's own, since the model takes its mass and permittivity from the study in r²SCAN.", "The remaining notes are on the crystal's structure and ground state.", "Without spin–orbit coupling, a narrow gap in r²SCAN+rVV10 of a compound of Sb, Te, Hg or Tl can be too wide as well as too narrow.", "With spin–orbit coupling a gap in r²SCAN+rVV10 is usually too narrow, so it needn't be nearer the real one than the gap without."], "caution": "Some of these results are doubtful; see the notes after them.", "values": {"host_band_gap_eV": 1.39, "stable_charges": [1, 0], "transition_levels": [{"charges": "+1/0", "above_valence_band_eV": 1.38, "below_conduction_band_eV": 0.01, "kind": "shallow donor"}]}, "structure": {"cell": {"a": 6.154, "c": 21.542}, "sites": [["K", "3a", 0, 0, 0], ["K", "6c", 0, 0, 0.4204], ["Au", "9d", 0.5, 0, 0.5], ["Sb", "6c", 0, 0, 0.2599]], "relaxed_in": "r²SCAN+rVV10", "starting_structure": "a measured one from the Crystallography Open Database"}, "ground_state": {"method": "r²SCAN+rVV10", "program": "our DFT code", "energy_above_hull_meV_per_atom": 0, "magnetic_order": "none"}, "notes_on_the_results": {"notes": ["VASP then ran HSE06 on two of the defect's structures and on the perfect cell, with the atoms held. Those are the states that were stable in r²SCAN or might become so, and the hybrid hasn't tested any other charge. The valence-band top is the perfect cell's highest level, moved by r²SCAN's step from its k-point to the true top, and the gap of 1.4 eV is HSE06's by our DFT code. These values leave out spin–orbit coupling, which narrows the ground state's gap by 0.31 eV.", "As the Fermi level rises through the gap, the defect's charge goes from +1 to 0. (+1/0) is shallow: no deeper state of its electron was found, and a hydrogen-like model with a calculated band mass of 0.22 free-electron masses binds it by roughly 0.013 eV. No negative state was found to be stable in the gap.", "Counting from the valence-band top, the study from r²SCAN+rVV10's energies, in the same gap, has (+1/0) shallow, about 0.013 eV from the conduction-band bottom by a hydrogen-like model.", "At a charge of +1, it has 4 K at 3.04 to 3.67 Å, 3 Au at 3.16 Å and 3 Sb at 3.56 Å, and one K atom has moved 1.5 Å away from it.", "In HSE06 some of the charge is in a band at a charge of 0, so that state is left out.", "These further numbers aren't settled. A state at a charge of 0 isn't counted, since some of the charge is in a band. If it is counted, then by HSE06's own states, at +1 and 0, (+1/0) lies 0.32 eV inside the conduction band. The energy of so spread an electron depends on the cell. At its one k-point, the perfect crystal's lowest empty level lies 0.63 eV above the conduction-band bottom, and the electron gains up to 0.09 eV by exchange with itself."], "on_the_method": {"known_error": "This sort of defect wasn't checked systematically, but donors' levels deeper than 0.1 eV were 0.3 eV from measured ones on average, and anion vacancies' 0.5 eV."}}, "run_times": {"this_property": ["Our DFT code, r²SCAN single point, 2 runs (8 atoms): 7 s (50 k-points) and 10 s (196 k-points) on 4 vCPUs (AMD EPYC).", "Our DFT code, r²SCAN single point with band energies, 2 runs (8 atoms, 50 k-points): 9 s (bands at 26 k-points) and 13 s (bands at 48 k-points) on 4 vCPUs (AMD EPYC).", "Our DFT code, HSE06 single point with band energies (8 atoms, 108 k-points, bands at 2 k-points): 86 s on 16 vCPUs (Intel Xeon).", "Our DFT code, r²SCAN single point with band energies (8 atoms, 108 k-points, bands at 4 k-points): 8 s on 4 vCPUs (Intel Xeon).", "Our DFT code, r²SCAN DFPT Γ-point phonons, permittivity and Born charges with their ground state (8 atoms, 108 k-points, 7×7×7 k-mesh for the density and further k-points of its own for the field's response): 2.6 min on 16 vCPUs (Intel Xeon).", "pydefect, finite-size charge corrections, 8 runs: 2 to 3 s each on 4 vCPUs, summing to 20 s.", "Its runs, timed or not, include those on the perfect crystal, and the semilocal search for the defect's structures."]}}